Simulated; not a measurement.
{"formula": "NaBiGeCl6", "space_group": "P4_2nm", "property": "electric field gradients and quadrupole couplings", "method": {"name": "r²SCAN+rVV10", "program": "dft", "known_error": "In our tests on 74 crystals, 83 quadrupole couplings of various elements lay typically 10% from the measured ones, and within 25% four times in five, though small ones can be far off."}, "notes": ["The gradients are for atoms at rest. Vzz is the tensor's principal value of largest size. A coupling is the size of eQVzz/h, for the isotope's tabulated quadrupole moment Q (Stone, IAEA, INDC(NDS)-0833, 2021, and for Bi arXiv:2503.19488). A site's number counts its element's sites in the structure's order. The gradients are calculated with harder PAW data than usual, which can change the gradients at elements other than Bi by about a tenth.", "Spin–orbit coupling is left out, which can move the gradients at and beside Bi. In our tests it moved some heavy elements' by next to nothing, and Bi's in Bi₂Se₃ by over half.", "The remaining notes are on the crystal's structure and ground state.", "Without spin–orbit coupling, the gap in r²SCAN+rVV10 of a compound of Pb, Bi or Po can be far wider than the real one, as it is in PbTe and Bi₂Te₃.", "With spin–orbit coupling a gap in r²SCAN+rVV10 is usually too narrow, so it needn't be nearer the real one than the gap without."], "values": {"sites": {"Na": {"Vzz_1e21_V_per_m2": -0.097, "asymmetry": 0.5, "isotope": "23Na", "quadrupole_coupling_size_MHz": 0.245, "highest_NQR_line_MHz": 0.128}, "Bi": {"Vzz_1e21_V_per_m2": 5.57, "asymmetry": 0.57, "Vzz_axis": "at right angles to c", "isotope": "209Bi", "quadrupole_coupling_size_MHz": 56.9, "highest_NQR_line_MHz": 9.23}, "Ge": {"Vzz_1e21_V_per_m2": -1.19, "asymmetry": 0.23, "isotope": "73Ge", "quadrupole_coupling_size_MHz": 5.66, "highest_NQR_line_MHz": 0.939}, "Cl1": {"Vzz_1e21_V_per_m2": -9.46, "asymmetry": 0.44, "isotope": "35Cl", "quadrupole_coupling_size_MHz": 18.7, "highest_NQR_line_MHz": 9.64}, "Cl2": {"Vzz_1e21_V_per_m2": 11.7, "asymmetry": 0.58, "isotope": "35Cl", "quadrupole_coupling_size_MHz": 23.0, "highest_NQR_line_MHz": 12.2}, "Cl3": {"Vzz_1e21_V_per_m2": 12.1, "asymmetry": 0.64, "isotope": "35Cl", "quadrupole_coupling_size_MHz": 23.9, "highest_NQR_line_MHz": 12.8}}}, "structure": {"cell": {"a": 6.37, "c": 12.179}, "sites": [["Na", "2a", 0, 0, 0], ["Bi", "2a", 0, 0, 0.3328], ["Ge", "2a", 0, 0, 0.6663], ["Cl", "4c", 0.1956, 0.1956, 0.5045], ["Cl", "4c", 0.1991, 0.1991, 0.829], ["Cl", "4c", 0.2045, 0.2045, 0.1694]], "relaxed_in": "r²SCAN+rVV10", "starting_structure": "a calculated one from the Alexandria database"}, "ground_state": {"method": "r²SCAN+rVV10", "program": "dft", "energy_above_hull_meV_per_atom": 39, "magnetic_order": "none"}, "notes_on_the_results": {"notes": ["By Löwdin's projections, Bi's p orbital along the axis of Vzz holds 0.58 electrons, and the two across it 0.60 each on average. These counts move charge from anions to cations, so they compare only between sites with like neighbours, and to about 0.03 electron. In our tests an imbalance of under 0.2 electron followed the gradient poorly."]}, "run_times": {"this_property": ["r²SCAN+rVV10 single point with electric field gradients (18 atoms, 72 k-points, 800 eV cutoff): 3.4 min on 4 vCPUs (Intel Xeon).", "r²SCAN+rVV10 single point (18 atoms, 72 k-points): 87 s on 4 vCPUs (Intel Xeon).", "Together these used 19 vCPU-minutes."]}}